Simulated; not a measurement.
{"formula": "MgAu8In2", "space_group": "C2/m", "property": "Bader charges", "method": {"name": "r²SCAN, with Bader's analysis of the density", "program": "our DFT code", "known_error": "In our tests on over 100 crystals, our DFT code's and VASP's mean charges of an element differed by 0.01 e in the median, and by about 0.3 e at most, in perchlorates, where our DFT code's match a calculation with all the electrons."}, "notes": ["Sites are numbered by element in the order of the structure's list, and are given only where an element's atoms differ by 0.05 e or more.", "A Bader charge is not an oxidation state: in a salt it's usually smaller, and in an alloy it also counts how the atoms share the space.", "Our own script averages the atoms' charges, and gives any maximum of the density on a bond between two like atoms of a non-metal or metalloid to those atoms.", "Electrons between the atoms, as in an electride, count as an atom's unless the density has a maximum there.", "The values leave out spin–orbit coupling."], "values": {"mean_charges_e": {"Mg": 1.66, "Au": -0.41, "In": 0.83}, "charges_of_unlike_sites_e": {"Au1": -0.37, "Au2": -0.41, "Au3": -0.48, "Au4": -0.4}, "mean_basin_volumes_Å3": {"Mg": 5.6, "Au": 20.4, "In": 16.1}}, "structure": {"cell": {"a": 15.441, "b": 4.073, "c": 6.705, "beta": 107.86}, "sites": [["Mg", "2a", 0, 0, 0], ["Au", "4i", 0.0885, 0, 0.4481], ["Au", "4i", 0.1727, 0, 0.9194], ["Au", "4i", 0.3588, 0, 0.8], ["Au", "4i", 0.4603, 0, 0.2566], ["In", "4i", 0.2845, 0, 0.3437]], "relaxed_in": "r²SCAN", "starting_structure": "a calculated one from the Alexandria database"}, "ground_state": {"method": "r²SCAN", "program": "our DFT code", "energy_above_hull_meV_per_atom": 24, "magnetic_order": "none"}, "notes_on_the_results": {"notes": ["The remaining notes are on the crystal's structure and ground state.", "Another structure of this formula, one from Alexandria in space group Immm, lies 11 meV per atom below the crystal."]}, "run_times": {"this_property": ["Our DFT code, r²SCAN single point with Bader charges (11 atoms, 450 k-points): 27 s on 16 vCPUs (Intel Xeon)."]}}